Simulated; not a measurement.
{"formula": "Cs5Nb2S4Br9", "space_group": "Immm", "property": "effective masses", "method": {"name": "r²SCAN+rVV10 without spin–orbit coupling or phonons, as the bare bands' conductivity masses, averaged over each edge's carriers at 300 K", "program": "The DFT code and BoltzTraP2 26.3.1"}, "notes": ["A carrier's mass is the harmonic mean over directions.", "The distance to the next band is the least at one k-point, among the states within 0.1 eV of the edge.", "Values are capped at 50 mₑ. A heavier mass is only rough, and the interpolation's noise can make it far too light.", "Coordinates of k are in the reciprocal axes of the conventional cell.", "The remaining notes are on the crystal's structure and ground state.", "The gap in r²SCAN+rVV10 is typically 20 to 30% too narrow, by our tests."], "caution": "Some of these results are doubtful; see the notes after them.", "structure": {"cell": {"a": 7.421, "b": 10.999, "c": 16.465}, "sites": [["Cs", "2a", 0, 0, 0], ["Cs", "8l", 0, 0.2754, 0.3409], ["Nb", "4j", 0.5, 0, 0.4122], ["S", "8n", 0.2389, 0.4085, 0], ["Br", "2b", 0, 0.5, 0.5], ["Br", "8l", 0, 0.2525, 0.1282], ["Br", "8m", 0.2547, 0, 0.2914]], "relaxed_in": "r²SCAN+rVV10", "starting_structure": "a calculated one from the Materials Project"}, "values": {"electron_mass_mₑ": 5.4, "electron_masses_by_direction_mₑ": {"along a": 1.9, "along b": "over 50", "along c": "over 50"}, "electron_density_of_states_mass_mₑ": 7.6, "effective_density_of_conduction_states_at_300_K_per_cm3": 5.3e+20, "conduction_bottom_at": "zone-boundary point k = (0.5, 0.5, 0)", "distance_to_the_next_conduction_band_eV": 0.06, "hole_mass_mₑ": 3.2, "hole_masses_by_direction_mₑ": {"along a": 1.1, "along c": "over 50", "along b": "over 50"}, "hole_density_of_states_mass_mₑ": 7.3, "effective_density_of_valence_states_at_300_K_per_cm3": 4.9e+20, "valence_top_at": "zone-boundary point k = (0.5, 0.5, 0)", "distance_to_the_next_valence_band_eV": 0.75}, "ground_state": {"method": "r²SCAN+rVV10", "program": "dft", "energy_above_hull_meV_per_atom": 0, "magnetic_order": "none"}, "notes_on_the_results": {"notes": ["Electrons, whose edge lies at the zone-boundary point k = (0.5, 0.5, 0): 1.90 mₑ along a, 51 along b and 73 along c, with a harmonic mean of 5.35. Their density-of-states mass, with all bands and valleys, is 7.62 mₑ. At the edge's own wavevector, the next band lies 0.32 eV higher. Among the states within 0.1 eV of the edge, that vertical distance falls to about 0.06 eV.", "Holes, whose edge lies at the zone-boundary point k = (0.5, 0.5, 0): 1.08 mₑ along a, 470 along c and 550 along b, with a harmonic mean of 3.23. Their density-of-states mass, with all bands and valleys, is 7.29 mₑ. At the edge's own wavevector, the next band lies 0.85 eV lower. Among the states within 0.1 eV of the edge, that vertical distance falls to about 0.75 eV."], "on_the_method": {"known_error": "We have no test on bands as narrow as its electrons' and holes', whose masses depend strongly on the functional, and whose real carriers often hop as small polarons."}}, "run_times": {"this_property": ["r²SCAN+rVV10 single point with band energies, 5 runs (20 atoms, 16 k-points): from 12 s (bands at 24 k-points) to 76 s (bands at 320 k-points) on 16 vCPUs (AMD EPYC), summing to 3.3 min.", "r²SCAN+rVV10 single point with band energies (20 atoms, 16 k-points, bands at 1 k-point): 15 s on 4 vCPUs (AMD EPYC).", "BoltzTraP2, band interpolation and Boltzmann transport (20 atoms, 6 bands, 383 irreducible k-points): 4 s on 4 vCPUs (AMD EPYC).", "Together these used 54 vCPU-minutes."]}}